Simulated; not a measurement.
{"formula": "Cd4Al6O12S", "space_group": "I-43m", "property": "dielectric response", "method": {"name": "r²SCAN perturbation theory, at 0 K", "program": "dft", "known_error": "In our tests against measurements, in r²SCAN, electronic permittivities of main-group and closed-shell compounds were typically 4% too high (65 crystals), and static ones under 20 were 4% off (85, mostly measured at room temperature)."}, "notes": ["The indices and the reflectance, at normal incidence, hold well below the gap and above the vibrations, and the polarisability is by Clausius and Mossotti's relation.", "Tensors have x along a and y in the plane of a and b, and a Born tensor is that of the atom at its site's listed position, with a row for each direction of the field.", "The listed frequencies are harmonic, at Γ and transverse, with each degenerate set given once. Stability away from Γ wasn't calculated.", "The static permittivity is for a cell that keeps its shape, so it leaves out any part from a piezoelectric strain.", "The remaining notes are on the crystal's structure and ground state.", "The gap in r²SCAN is typically 20 to 30% too narrow, by our tests."], "structure": {"cell": {"a": 8.843}, "sites": [["Cd", "8c", 0.1659, 0.1659, 0.1659], ["Al", "12d", 0.25, 0.5, 0], ["O", "24g", 0.1404, 0.1404, 0.4126], ["S", "2a", 0, 0, 0]], "relaxed_in": "r²SCAN", "starting_structure": "a calculated one from the Materials Project"}, "values": {"static_permittivity": 6.66, "electronic_permittivity": 3.07, "ionic_permittivity": 3.59, "refractive_index": 1.75, "principal_refractive_indices": [1.753, 1.753, 1.753], "birefringence": 0.0, "reflectance_below_the_gap": 0.075, "electronic_polarisability_Å3_per_formula_unit": 33.7, "static_permittivity_tensor": [[6.66, 0, 0], [0, 6.66, 0], [0, 0, 6.66]], "electronic_permittivity_tensor": [[3.07, 0, 0], [0, 3.07, 0], [0, 0, 3.07]], "born_charges_e": [{"site": "Cd", "mean": 2.19, "tensor": [[2.19, 0.13, 0.13], [0.13, 2.19, 0.13], [0.13, 0.13, 2.19]]}, {"site": "Al", "mean": 2.57, "tensor": [[2.56, 0, 0], [0, 2.57, -0.29], [0, 0.29, 2.57]]}, {"site": "O", "mean": -1.89, "tensor": [[-1.76, 0.47, -0.01], [0.47, -1.76, -0.01], [0.09, 0.09, -2.16]]}, {"site": "S", "mean": -1.5}], "infrared_active_frequencies_cm-1": [92, 121, 197, 261, 301, 421, 430, 672, 711, 819], "permittivity_that_each_adds": [0.06, 1.38, 0.35, 0.38, 0.07, 0.46, 0.01, 0.32, 0.16, 0.41], "other_optical_frequencies_cm-1": [81, 115, 139, 166, 172, 260, 263, 265, 371, 471, 572, 572, 598, 797, 829, 847, 864], "highest_polar_longitudinal_frequency_cm-1": 893}, "ground_state": {"method": "r²SCAN", "program": "dft", "energy_above_hull_meV_per_atom": 0, "magnetic_order": "none"}, "notes_on_the_results": {"notes": ["Of the 3.59 that the ions add to the mean permittivity, 1.38 comes from the vibration at 121 cm⁻¹ (kinetic energy 54% O, 26% Cd and 20% Al), 0.46 from that at 421 cm⁻¹ (51% O and 46% Al) and 0.41 from that at 819 cm⁻¹ (72% O and 28% Al). The polar vibrations' mean frequency, weighted by what each adds and taken over inverse squares, is 176 cm⁻¹. That leaves out those under 121 cm⁻¹, which together add only 0.06.", "The lowest optical vibration's kinetic energy is 79% Cd and 14% O, and the highest one's 79% O and 21% Al."]}, "run_times": {"this_property": ["r²SCAN DFPT Γ-point phonons, permittivity and Born charges with their ground state (23 atoms, 3×3×3 k-mesh, further k-points of its own for the field's response): 44 s on 16 vCPUs (AMD EPYC)."]}}